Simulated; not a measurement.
{"formula": "Pb7Fe7F34", "space_group": "P-1", "property": "Bader charges", "method": {"name": "r²SCAN+U (U = 2.5 eV on Fe), with Bader's analysis of the density", "program": "our DFT code", "known_error": "In our tests on over 100 crystals, our DFT code's and VASP's mean charges of an element differed by 0.01 e in the median, and by about 0.3 e at most, in perchlorates, where our DFT code's match a calculation with all the electrons."}, "notes": ["Sites are numbered by element in the order of the structure's list, and are given only where an element's atoms differ by 0.05 e or more.", "A Bader charge is not an oxidation state: in a salt it's usually smaller, and in an alloy it also counts how the atoms share the space.", "Our own script averages the atoms' charges, and gives any maximum of the density on a bond between two like atoms of a non-metal or metalloid to those atoms.", "The values leave out spin–orbit coupling.", "The remaining notes are on the crystal's structure and ground state.", "In our tests on five chlorides and bromides, the gap in r²SCAN with a U was up to 1.5 eV too narrow. We have tested no fluoride, whose gap may be several eV too narrow.", "r²SCAN+U can choose the wrong magnetic order, or give one to a crystal that really has none.", "With a U, an order of the d orbitals can distort a crystal far more than it really does."], "caution": "The crystal's structure or ground state is in some doubt; see the notes after the results.", "values": {"mean_charges_e": {"Pb": 1.67, "Fe": 2.06, "F": -0.77}, "charges_of_unlike_sites_e": {"Fe1": 1.62, "Fe2": 2.14, "Fe3": 2.14, "Fe4": 2.14}, "mean_basin_volumes_Å3": {"Pb": 20.8, "Fe": 7.6, "F": 14.1}}, "structure": {"cell": {"a": 7.637, "b": 9.897, "c": 9.918, "alpha": 69.02, "beta": 79.93, "gamma": 79.88}, "sites": [["Pb", "1a", 0, 0, 0], ["Pb", "2i", 0.0962, 0.7389, 0.7423], ["Pb", "2i", 0.2934, 0.1613, 0.5448], ["Pb", "2i", 0.2982, 0.548, 0.1597], ["Fe", "1h", 0.5, 0.5, 0.5], ["Fe", "2i", 0.1984, 0.8639, 0.3505], ["Fe", "2i", 0.1994, 0.3544, 0.8619], ["Fe", "2i", 0.4648, 0.1663, 0.1642], ["F", "2i", 0.0026, 0.0088, 0.2605], ["F", "2i", 0.0114, 0.4925, 0.7583], ["F", "2i", 0.018, 0.2532, 0.0137], ["F", "2i", 0.0202, 0.7542, 0.4952], ["F", "2i", 0.1834, 0.7784, 0.2089], ["F", "2i", 0.1901, 0.489, 0.9639], ["F", "2i", 0.1953, 0.2097, 0.7782], ["F", "2i", 0.1957, 0.9657, 0.4827], ["F", "2i", 0.2279, 0.2505, 0.2469], ["F", "2i", 0.2979, 0.897, 0.9], ["F", "2i", 0.3202, 0.428, 0.4221], ["F", "2i", 0.3734, 0.9832, 0.2105], ["F", "2i", 0.3742, 0.4581, 0.7136], ["F", "2i", 0.3898, 0.7221, 0.4383], ["F", "2i", 0.3937, 0.2321, 0.9704], ["F", "2i", 0.4628, 0.6443, 0.8796], ["F", "2i", 0.4674, 0.8934, 0.6432]], "relaxed_in": "r²SCAN+U (U = 2.5 eV on Fe)", "starting_structure": "a measured one from the Crystallography Open Database"}, "ground_state": {"method": "r²SCAN+U", "program": "our DFT code", "energy_above_hull_meV_per_atom": 4, "magnetic_order": "ferrimagnetic", "kind_of_order_is_decided_in_this_method": false}, "notes_on_the_results": {"notes": ["The remaining notes are on the crystal's structure and ground state.", "The crystal's relaxation began in space group C2/m with 48 atoms in the primitive cell, and didn't keep that symmetry.", "The magnetic order is undecided, since the lowest states are too close to rank with confidence."]}, "run_times": {"this_property": ["Our DFT code, r²SCAN+U single point with Bader charges (48 atoms, 64 k-points, spin-polarised): 4.4 min on 16 vCPUs (AMD EPYC)."]}}